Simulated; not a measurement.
{"formula": "LaSi", "space_group": "Cmcm", "property": "a calculation that gave no result", "of": {"calculation": "magnetocrystalline anisotropy", "settings": {"functional": "r2SCAN", "self-consistent": false}}, "method": {"name": "magnetocrystalline anisotropy, for the crystal as relaxed in r²SCAN", "program": "dft"}, "caution": "The crystal's structure or ground state is in some doubt; see the notes after the results.", "structure": {"cell": {"a": 4.61, "b": 13.471, "c": 6.648}, "sites": [["La", "4c", 0, 0.0517, 0.25], ["La", "4c", 0, 0.7755, 0.25], ["Si", "8f", 0, 0.409, 0.0638]], "relaxed_in": "r²SCAN", "starting_structure": "a calculated one from the Materials Project"}, "ground_state": {"method": "r²SCAN", "program": "dft", "energy_above_hull_meV_per_atom": 0, "magnetic_order": "ferromagnetic", "kind_of_order_is_decided_in_this_method": false}, "notes_on_the_results": {"notes": ["The anisotropy is not settled, since the spins' response to spin–orbit coupling could not be solved.", "The remaining notes are on the crystal's structure and ground state.", "DFT often gives a metal weak moments that the real one lacks, so this one's may not be real."]}, "run_times": {"this_calculation": ["r²SCAN single point with force-theorem magnetic anisotropy, stopped by an error (8 atoms, 300 k-points, spin-polarised): 61 s on 16 vCPUs (Intel Xeon)."]}}